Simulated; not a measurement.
{"formula": "BiSnSbO6", "space_group": "P-31c", "property": "point defect", "of": {"defect": "Al on Sn's site"}, "method": {"name": "r²SCAN supercell at one k-point, searched from several starting structures in PBEsol, relaxed in VASP, given its energies by single points in our DFT code, corrected for its size, and set against HSE06's band edges", "program": "VASP 6.6.1 for the supercells' structures, with our DFT code for their energies, our DFT code for the band edges and the permittivity, and pydefect 0.10.1 for the correction", "known_error": "Twenty-four acceptors' levels were 0.26 eV from measured ones on average, and mostly too deep, and localised holes were up to 0.8 eV too deep; formation energies were 0.5 eV off for Schottky and Frenkel pairs, nearly all in halides, and a like calculation of neutral oxygen vacancies was 0.8 eV off. All those tests but the oxygen vacancies' had VASP's energies for the supercells, and not our DFT code's. The cells weren't relaxed again in our DFT code, which would usually change the energies only slightly. A capture's relaxation and emission peak are more sensitive to that."}, "notes": ["Charges from +1 to −1 were calculated, in a supercell of 72 atoms whose images lie 9.9 Å apart. There, at one mean-value k-point, away from Γ, VASP relaxed nine defect structures with PBEsol, and then, with r²SCAN, the best at each charge that the defect held. A relaxation stops, often at its first step in the second functional, once it is predicted to gain under 4 meV more in the first or 8 meV in the second, and that gain is counted. One that runs out of steps may have up to 50 meV left. The size correction (after Kumagai and Oba) uses a static permittivity of 23 to 24 by axis.", "Only the nearest neighbours are listed, so longer bonds may be left out. In such a compound of Bi, HSE06's gap may be too wide as well as too narrow, and the levels' depths err with it. The edges' error also passes into the formation energies of charged states, and of those with a shallow or localised carrier.", "The remaining notes are on the crystal's structure and ground state.", "With spin–orbit coupling a gap in r²SCAN is usually too narrow, so it needn't be nearer the real one than the gap without."], "structure": {"cell": {"a": 5.359, "c": 9.925}, "sites": [["Bi", "2b", 0, 0, 0], ["Sn", "2c", "1/3", "2/3", 0.25], ["Sb", "2d", "2/3", "1/3", 0.25], ["O", "12i", 0.0104, 0.3699, 0.6395]], "relaxed_in": "r²SCAN", "starting_structure": "a calculated one from the Alexandria database"}, "values": {"host_band_gap_eV": 3.44, "stable_charges": [0, -1], "further_charges_may_be_stable": true, "transition_levels": [{"charges": "0/-1", "above_valence_band_eV": 0.19, "below_conduction_band_eV": 3.25, "kind": "hole localised at the defect"}], "formation_energy_with_fermi_level_at_valence_band_top_eV": {"+1": 2.56, "0": 1.61, "-1": 1.81}, "formation_energy_with_fermi_level_in_mid_gap_eV": 0.08, "growth_for_these_energies": {"favours_the_defect": "most", "chemical_potentials_from_elements_at_0_K_eV": {"Al": -6.62, "Sn": -3.41}, "in_equilibrium_with": ["the phases into which the crystal would decompose, in its place", "O₂ gas at 1000 K and 1 bar", "solid SnO₂ from the Materials Project", "solid Al₂O₃ from the Materials Project"]}, "unpaired_electrons": {"0": 1, "-1": 0}, "capture_of_a_carrier": {"charge_before": 0, "captures": "electron", "zero_phonon_line_eV": 3.25, "relaxation_energy_eV": 1.21, "mean_phonon_energy_meV": 53, "huang_rhys_factor": 22.8, "classical_barrier_to_nonradiative_capture_eV": 0.86, "emission_peak_if_radiative_eV": 2.04, "emission_width_at_300_K_eV": 0.68}}, "ground_state": {"method": "r²SCAN", "program": "our DFT code", "energy_above_hull_meV_per_atom": 29, "magnetic_order": "none"}, "notes_on_the_results": {"notes": ["Aligned by the mean electrostatic potential, HSE06's valence-band top lies 0.48 eV below r²SCAN's, and its conduction-band bottom 0.21 eV above r²SCAN's, whose gap is 2.75 eV with the supercell's settings. These values leave out spin–orbit coupling, which narrows the ground state's gap by 0.38 eV. Unless it is said below, a deep level stays put while those edges move, so its depth changes by that edge's shift.", "The formation energies and levels are from single points in our DFT code with r²SCAN, at the same k-point, on the structures that VASP relaxed: the perfect cell's and the defect's at charges of +1 and −1, and also as the trapped hole distorts it. The elements' energies are our DFT code's too, as the chemical potentials are. The structures, the spins, the orbitals that decide which states count and the relaxation that follows a capture are VASP's. So are r²SCAN's own gap and band edges above.", "At the level (0/−1) the hole is localised on a pair of O that were 2.79 Å apart. Its energy is taken from the orbital that it empties, in the distorted cell with that orbital filled, since r²SCAN would spread it out, and moves with the valence-band top from r²SCAN to HSE06. It isn't known whether the defect can turn positive, since no starting structure put a second hole into the first one's distortion.", "At a charge of −1, it has 6 O at 1.94 Å, where Sn had 6 O at 2.07 Å. At a charge of 0 the defect has the localised hole. It is shared by two O, which close from 2.79 to 2.46 Å and hold 55% and 35% of its orbital.", "These energies put the crystal 29 meV per atom above its competing phases of other formulas, which is within the functional's error, so it is taken as level with them, which narrows the chemical potentials' range or fixes them.", "At a charge of 0 the defect can capture an electron from the conduction-band bottom, which frees 3.25 eV. The atoms then move, by 4.0 amu^½ Å in mass-weighted distance, and give 1.21 eV to phonons, so the emission peaks at 2.04 eV. Of that relaxation, 0.35 eV is the correction for the cell's size, mostly for the ions' polarisation beyond it. The motion and its forces are only those within the cell. By the forces that set off that motion, the phonons' mean energy is 53 meV, and so the Huang–Rhys factor is 23. That makes the band 0.60 eV wide at half its height in the cold, and 0.68 eV at 300 K. The two states' parabolas cross 0.86 eV up, which is the classical barrier to capture without light. Any error in HSE06's gap passes into these energies. Stiff modes rule the phonons' mean energy, so the Huang–Rhys factor is a lower bound. In our tests in GaN, this method's emission peaks were 0.15 to 0.9 eV too low.", "O₂ is taken as no richer than at 1000 K and 1 bar, and all else is at 0 K. With the Fermi level less than 1.64 eV below the conduction-band bottom its energy is below zero, so it would form until it had pushed the Fermi level back.", "The remaining notes are on the crystal's structure and ground state.", "Without spin–orbit coupling, a wide gap in r²SCAN of an oxide of Bi is typically within about 10% of the measured edge of absorption."]}, "run_times": {"this_property": ["Our DFT code, r²SCAN single point, 5 runs: from 13 s (18 atoms, 48 k-points) to 49 s (72 atoms, 1 k-point, charged cell) on 4 vCPUs, summing to 3.3 min.", "Our DFT code, HSE06 single point (18 atoms, 48 k-points): 42 s on 16 vCPUs (AMD EPYC).", "Our DFT code, r²SCAN single point with band energies (18 atoms, 75 k-points, bands at 4 k-points): 10 s on 4 vCPUs (AMD EPYC).", "Our DFT code, r²SCAN DFPT Γ-point phonons, permittivity and Born charges with their ground state (18 atoms, 48 k-points, further k-points of its own for the field's response): 47 s on 16 vCPUs (AMD EPYC).", "pydefect, finite-size charge corrections, 13 runs: 2 to 5 s each on 4 vCPUs, summing to 35 s.", "Our DFT code, r²SCAN single point with band energies (18 atoms, 75 k-points, bands at 14 k-points): 11 s on 4 vCPUs (Intel Xeon).", "Its runs, timed or not, include those on the perfect crystal, and any on an element, but not those behind its hull of competing phases."]}}